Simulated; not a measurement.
{"step": "CH3CCHC* → CH2CCHC* + H*", "face": "IrAl(110)", "about": "Part of a network of reactions for the thermal atomic layer deposition of IrAl on itself. The slab was cut from the crystal at rev-vdW-DF2's lattice (a = 3.006 Å), and is 6.5 Å thick, with its lowest 50% of atoms held and Al and Ir outermost. In rev-vdW-DF2 it had the lowest surface energy, by only 1 to 3%, of 8 endings of 5 low-index faces that aren't polar, each in its smallest cell, at chemical potentials midway between those of the film's equilibria with its two neighbouring solids. In rev-vdW-DF2's tests of this slab with Cl, CO and an adatom, a finer k-mesh than the energies' moved an energy of adsorption by up to 0.04 eV (2.2%), a wider cell (where the site was the same) by 0.02 eV (1.0%), and more held layers by 0.08 eV (4.1%), where the percentages are of those energies' mean size.", "method": "Plane-wave PAW DFT in our DFT code. rev-vdW-DF2 made the structures and vibrations, from starts that learned potentials proposed, and r²SCAN+rVV10, optB88-vdW and RPBE are single points on those structures. optB88-vdW is close kin to rev-vdW-DF2, so their agreement shows little, and RPBE has no dispersion, so it binds large fragments too weakly. A star marks what is adsorbed. Each fragment is alone in its cell on a clean face, where a film that grows is crowded and rough. Energies are electronic, with no zero-point energy unless they say so. The slab is Al32Ir32, with its lowest 32 atoms held, in a cell of 1.02 nm² by 22.5 Å, with a dipole correction. Its k-mesh is 2×2 shifted for structures and 3×3 for energies, which are extrapolated from a Gaussian smearing of 0.2 eV. Each energy had a search for lower electronic states. rev-vdW-DF2's also tested for a magnet, and the other methods have spin only where it found one. Wavenumbers are with the slab held still, so by the reduced mass the stretch of a bond to one of its atoms is too low, by up to about half where that atom is much the lighter. Reactants and products are each at their lowest found, and apart, from runs that aren't among those timed here. Atoms count as bonded within 1.22 times the sum of their covalent radii plus 0.1 Å, and hollows of different stacking aren't told apart.", "search": "The learned potential PET-MAD began 18 scans and 40 guesses with the bonds half made, and refined the lowest, which it also tried at 24 other places. Another learned potential climbed from 32 copies of the lowest tops. DFT tried 2 of the lowest paths, and a lower one may exist. Moves between sites and conformers are taken to be faster than the step. One calculator jumped between all these structures, which is the likely cause of any warning on its trajectory's energy.", "known_errors": ["Against 15 barriers of small molecules on Ru, Rh, Ir and NiAl, derived from measurements (three are those of functionals that match molecular beams, one of them RPBE), the mean absolute error was 0.41 eV (46% of the mean size) in rev-vdW-DF2, 0.50 (55%) in r²SCAN+rVV10, 0.35 (39%) in optB88-vdW and 0.16 (18%) in RPBE. On average rev-vdW-DF2 put the 7 from the gas 0.56 eV (77%) too low, the 5 splittings on the surface 0.29 eV (31%) too low and the 3 recombinations 0.28 eV (22%) too high. In rev-vdW-DF2, 29 differences between them of over 0.2 eV (0.87 on average) were 58% off, and 86% had the right sign. So rev-vdW-DF2 missed our pass mark (0.2 eV and 25%, with differences under 50% off and 85% right in sign). RPBE met it. Trends between faces are barely tested. No measured case had a halogen, a precursor or a large ligand, or was on Mo or a silicide.", "A random 162 steps were searched again on PET-MAD alone, about three times as hard and from another seed. In rev-vdW-DF2 its top was over 0.1 eV lower (about 14% of a typical barrier) in 24, and that much higher in 11. Only 10 of the lower ones were converged saddles that lead to the products, and those were at most 0.5 eV lower.", "As a test of the program alone, VASP made r²SCAN+rVV10 single points on the same structures for 1099 steps of smaller fragments without spin. Its barriers differed from our DFT code's by a mean 0.004 eV (0.6% of their mean size), and by at most 0.03."], "outcome": "The top is a saddle that was converged on DFT's forces, with a negative curvature along its mode. DFT relaxations from its two sides gave the structures before and after it. Those could stop at 0.05 eV/Å, so either may be a shelf and no true minimum.", "top_above_the_reactants_eV": {"rev-vdW-DF2": 0.64, "r²SCAN+rVV10": 0.62, "optB88-vdW": 0.73, "RPBE": 0.99, "range": "0.37 eV, 50% of their mean size (0.11 eV without RPBE)"}, "reaction_energy_eV": {"rev-vdW-DF2": -0.18, "r²SCAN+rVV10": -0.18, "optB88-vdW": -0.12, "RPBE": 0.2, "range": "0.38 eV, 224% of their mean size (0.06 eV without RPBE)", "signs": "differ, but only by RPBE's"}, "rates": {"about": "By transition-state theory, at kT/h over the highest in free energy of the top and the two sides, with no tunnelling, diffusion or count of equivalent paths. Where two fragments meet, a constant is per site, and is to be multiplied by both coverages. The adsorbate's atoms vibrate harmonically on a rigid slab, with imaginary modes and those under 50 cm⁻¹ raised to that, which understates the entropy of what is loosely bound.", "°C": [200, 300, 400], "forward": {"rev-vdW-DF2_zero_point_change_to_the_top_eV": -0.11, "rev-vdW-DF2_prefactor_over_the_top_at_300_°C_per_s": "3.3e+11", "log10_rate_constant_per_s": {"rev-vdW-DF2": [5.9, 6.9, 7.6], "r²SCAN+rVV10": [6.2, 7.1, 7.8], "optB88-vdW": [5.0, 6.1, 6.9], "RPBE": [2.2, 3.8, 4.9], "range": [4.0, 3.3, 2.9], "range_without_RPBE": [1.2, 1.0, 0.9]}}, "backward": {"rev-vdW-DF2_zero_point_change_to_the_top_eV": 0.0, "rev-vdW-DF2_prefactor_over_the_top_at_300_°C_per_s": "3.0e+12", "log10_rate_constant_per_s": {"rev-vdW-DF2": [3.9, 5.4, 6.4], "r²SCAN+rVV10": [4.0, 5.5, 6.5], "optB88-vdW": [3.5, 5.1, 6.2], "RPBE": [4.1, 5.6, 6.6], "range": [0.6, 0.5, 0.4], "range_without_RPBE": [0.5, 0.4, 0.3]}}}, "in_rev-vdW-DF2": {"apart": {"CH3CCHC*": "C to 1 Ir (×2)", "CH2CCHC*": "C to 1 Al and 2 Ir; C to 1 Al; C to 1 Al and 1 Ir; C to 1 Ir", "H*": "H to 1 Ir"}, "along_the_path": {"before": {"eV_against_the_top_on_the_structures_mesh": -0.01, "parting_C5–H8_Å": 1.23, "bonded": "C to 1 Al and 2 Ir; C to 1 Al; C to 1 Al and 1 Ir; H to 1 Ir"}, "top": {"eV_against_the_top_on_the_structures_mesh": 0.0, "parting_C5–H8_Å": 1.41, "bonded": "C to 1 Al and 2 Ir; C to 1 Al; C to 1 Al and 1 Ir; C to 1 Ir; H to 1 Ir"}, "after": {"eV_against_the_top_on_the_structures_mesh": -0.23, "parting_C5–H8_Å": 2.18, "bonded": "C to 1 Al and 2 Ir; C to 1 Al; C to 1 Al and 1 Ir; C to 1 Ir; H to 1 Al and 1 Ir"}}, "at_the_top": {"bonds_to_the_slab_Å": {"C1–Ir(s)": [2.01, 2.11], "C1–Al(s)": [2.09], "C2–Al(s)": [2.16], "C4–Al(s)": [2.03], "C4–Ir(s)": [2.35], "C5–Ir(s)": [2.39], "H8–Ir(s)": [1.72]}, "own_bonds_Å": {"C1–C2": 1.4, "C2–H3": 1.1, "C2–C4": 1.48, "C4–C5": 1.44, "C5–H6": 1.09, "C5–H7": 1.1}, "bader_charge_e": -1.41, "bader_charges_e": {"C1": -0.59, "C2": -0.26, "H3": 0.05, "C4": -0.62, "C5": -0.07, "H6": 0.06, "H7": 0.05, "H8": -0.03}, "work_function_eV": {"clean": 5.22, "with_it": 4.62}, "d_band_centre_of_the_bonded_atoms_when_clean_eV": -1.69, "largest_move_of_a_slab_atom_Å": 0.34, "wavenumbers_cm-1": "451i 200 236 296 364 411 434 479 530 553 610 781 890 999 1114 1160 1175 1243 1328 1413 1756 2951 2960 3059", "structure_Å": "C1 0.00 0.00 1.10; C2 -0.81 0.89 1.81; H3 -1.59 0.50 2.49; C4 -0.72 2.35 1.60; C5 -1.69 3.19 2.25; H6 -1.39 4.21 2.48; H7 -2.32 2.72 3.03; H8 -2.81 3.51 1.45; Al(s) -1.49 0.64 -0.23; Ir(s) -0.26 -1.72 -0.10; Ir(s) 1.43 0.49 -0.24; Al(s) 0.61 3.02 0.22; Ir(s) -2.16 3.13 -0.09"}}, "run_times": ["a search for a fragment's poses with the learned potential PET-MAD (72 atoms): 264 s on 16 vCPUs (AMD EPYC).", "a search for a step's saddles with the learned potential PET-MAD (72 atoms): 732 s on 16 vCPUs (AMD EPYC).", "rev-vdW-DF2 search for a saddle and its ends in our DFT code, with the learned potential PET-MAD choosing the steps (72 atoms): 370 s on 16 vCPUs (Intel Xeon).", "rev-vdW-DF2 relaxation of a slab in our DFT code (64 atoms): 18 s on 16 vCPUs (AMD EPYC).", "rev-vdW-DF2 single point on a slab in our DFT code, with a search for lower electronic states, 3 runs (64 to 72 atoms): 18 to 173 s each on 16 vCPUs (AMD EPYC).", "r²SCAN+rVV10 single point on a slab in our DFT code, with a search for lower electronic states, 2 runs (64 to 72 atoms): 67 to 85 s each on 16 vCPUs (AMD EPYC).", "optB88-vdW single point on a slab in our DFT code, with a search for lower electronic states, 2 runs (64 to 72 atoms): 24 to 38 s each on 16 vCPUs (AMD EPYC).", "RPBE single point on a slab in our DFT code, with a search for lower electronic states, 2 runs (64 to 72 atoms): 18 to 25 s each on 16 vCPUs (AMD EPYC).", "searches for saddles and their ends with a learned potential, and not DFT (72 atoms): 18 s on one shared H100.", "rev-vdW-DF2 force constants of an adsorbate by finite differences in our DFT code, 2 runs (72 atoms): 342 to 956 s each on 16 vCPUs (Intel Xeon)."]}